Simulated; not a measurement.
{"formula": "Mn2GeS4", "space_group": "Pnma", "property": "magnetic ground state among collinear orders", "method": {"name": "r²SCAN", "program": "dft", "known_error": "On insulators without a U in our tests, it told rightly whether a magnet has a net moment or is an antiferromagnet in 124 of 135, missed measured ordered moments by 0.4 μB on average, and gave an order to 9 of 22 that really have none. Its competing phases and elements may have used one too. Put on one zero, their energies agreed within 0.13 meV per atom in nine of ten, but about one magnetic run in fifty ended in another state."}, "notes": ["The moments are spins alone, and a site's is that within a sphere whose radius is about 0.4 of its atom's shortest bond.", "A label such as Mn1 counts that element's sites, in the structure's order."], "caution": "Some of these results are doubtful; see the notes after them.", "structure": {"cell": {"a": 12.717, "b": 7.403, "c": 6.021}, "sites": [["Mn", "4a", 0, 0, 0], ["Mn", "4c", 0.2713, 0.25, -0.0067], ["Ge", "4c", 0.0895, 0.25, 0.4146], ["S", "4c", 0.0927, 0.25, 0.7789], ["S", "4c", 0.4298, 0.25, 0.2426], ["S", "8d", 0.1677, 0.0157, 0.2495]], "relaxed_in": "r²SCAN", "starting_structure": "a measured one from the Crystallography Open Database"}, "values": {"magnetic_order": "antiferromagnetic", "kind_of_order_is_decided_in_this_method": true, "net_moment_μB_per_formula_unit": 0.0, "site_moments_μB": {"Mn1": [4.34, -4.34], "Mn2": [4.31, -4.31], "S1": [0.06, -0.06], "S2": [0.03, -0.03]}, "list_of_orders": [{"order": "the ground state's order (spins opposed in none of the Mn1–Mn1 pairs at 3.73 Å, none of the Mn1–Mn2 pairs at 3.92 Å, all at 4.59 Å, all of the Mn2–Mn2 pairs at 4.82 Å, all of the Mn1–Mn1 pairs at 7.07 Å and none at 7.09 Å)", "energy_meV_per_magnetic_atom": -61}, {"order": "spins opposed in half of the Mn1–Mn1 pairs at 3.73 Å, 1/4 of the Mn1–Mn2 pairs at 3.92 Å, 3/4 at 4.59 Å, all of the Mn2–Mn2 pairs at 4.82 Å, half of the Mn1–Mn1 pairs at 7.07 Å and half at 7.09 Å", "energy_meV_per_magnetic_atom": -54}, {"order": "spins opposed in none of the Mn1–Mn1 pairs at 3.73 Å, all of the Mn1–Mn2 pairs at 3.92 Å, all at 4.59 Å, none of the Mn2–Mn2 pairs at 4.82 Å, none of the Mn1–Mn1 pairs at 7.07 Å and none at 7.09 Å", "energy_meV_per_magnetic_atom": -52}, {"order": "spins opposed in all of the Mn1–Mn1 pairs at 3.73 Å, half of the Mn1–Mn2 pairs at 3.92 Å, half at 4.59 Å, all of the Mn2–Mn2 pairs at 4.82 Å, none of the Mn1–Mn1 pairs at 7.07 Å and all at 7.09 Å", "energy_meV_per_magnetic_atom": -51}, {"order": "parallel spins", "energy_meV_per_magnetic_atom": 0}]}, "ground_state": {"method": "r²SCAN", "program": "dft", "energy_above_hull_meV_per_atom": 0}, "notes_on_the_results": {"notes": ["By their coarse meshes of k-points, the list's energies can be several meV off.", "The crystal's relaxation moved far from the starting structure.", "An atom of Mn has a shortest bond of 2.51 Å, against 2.28 in the starting structure. So it may have ended in a higher spin state than the real crystal's, and then the structure, moments and gap aren't the real one's.", "Spins are parallel out to 3.92 Å, and opposed in all of the Mn1–Mn2 pairs at 4.55 Å and in all at 4.60 Å. The spins form alternating (001) layers, 3.0 Å apart.", "This is the lowest state found from 37 collinear starts. The list's distances and energies, per Mn, are from rougher runs with fewer k-points, on the structure relaxed from parallel spins. With the two compared states relaxed and with the full k-points, this state lies 65 meV per Mn below parallel spins. The list leaves out further states, from −50 up.", "Without a U, the gap in r²SCAN of a compound with moments on an open d shell can be several times too narrow."]}}